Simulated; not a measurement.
{"formula": "Sr2Pb2GdCu3O8", "space_group": "P4/mmm", "property": "magnetic ground state among collinear orders", "method": {"name": "r²SCAN", "program": "dft", "known_error": "On compounds whose moments are Gd's in our tests, it told rightly whether a magnet has a net moment or is an antiferromagnet in 74 of 88, and gave a net moment to 14 of the 68 antiferromagnets. Its competing phases and elements may have used one too. Put on one zero, their energies agreed within 0.13 meV per atom in nine of ten, but about one magnetic run in fifty ended in another state."}, "notes": ["The moments are spins alone, and a site's is that within a sphere whose radius is about 0.4 of its atom's shortest bond.", "A label such as Cu2 counts that element's sites, in the structure's order.", "The values with spin–orbit coupling rest on a further run, with no atom moved and the spins started along c. All the others leave it out.", "r²SCAN binds monovalent Cu in oxides too weakly against divalent Cu and the metal, by about 0.1 eV for each Cu atom in our test against measurement. So it makes Cu₂O unstable against CuO and Cu, though the real one is stable.", "With spin–orbit coupling a gap in r²SCAN is usually too narrow, so it needn't be nearer the real one than the gap without."], "caution": "Some of these results are doubtful; see the notes after them.", "structure": {"cell": {"a": 3.816, "c": 15.814}, "sites": [["Sr", "2g", 0, 0, 0.2211], ["Pb", "2h", 0.5, 0.5, 0.3873], ["Gd", "1a", 0, 0, 0], ["Cu", "1b", 0, 0, 0.5], ["Cu", "2h", 0.5, 0.5, 0.1053], ["O", "2g", 0, 0, 0.3836], ["O", "2h", 0.5, 0.5, 0.2511], ["O", "4i", 0, 0.5, 0.0944]], "relaxed_in": "r²SCAN", "starting_structure": "a calculated one from the Materials Project"}, "values": {"magnetic_order": "antiferromagnetic", "kind_of_order_is_decided_in_this_method": true, "net_moment_μB_per_formula_unit": 0.0, "site_moments_μB": {"Gd": [6.89, -6.89], "Cu2": [0.5, -0.5]}, "with_spin_orbit": {"sizes_of_spin_moments_μB": {"Gd": 6.85, "Cu": 0.0}}, "without_it_on_the_same_k_points": {"sizes_of_spin_moments_μB": {"Gd": 6.89, "Cu": {"from": 0.0, "to": 0.5}}}, "list_of_orders": [{"order": "the ground state's order (spins opposed in all of the Cu2–Cu2 pairs at 3.33 Å, all at 3.81 Å, all at 12.50 Å and all of the Gd–Gd pairs at 3.81 Å)", "energy_meV_per_magnetic_atom": -42}, {"order": "spins opposed in none of the Cu2–Cu2 pairs at 3.33 Å, all at 3.81 Å, all at 12.50 Å and all of the Gd–Gd pairs at 3.81 Å", "energy_meV_per_magnetic_atom": -37}, {"order": "spins opposed in none of the Cu2–Cu2 pairs at 3.33 Å, all at 3.81 Å, none at 12.50 Å and all of the Gd–Gd pairs at 3.81 Å", "energy_meV_per_magnetic_atom": -37}, {"order": "parallel spins (0.1 μB on Cu)", "energy_meV_per_magnetic_atom": 0}]}, "ground_state": {"method": "r²SCAN", "program": "dft", "energy_above_hull_meV_per_atom": 11}, "notes_on_the_results": {"notes": ["By their coarse meshes of k-points, the list's energies can be several meV off.", "Cu spins are opposed in all of the Cu2–Cu2 pairs at 3.33 Å and in all at 3.82 Å. Gd spins are opposed in all of the Gd–Gd pairs at 3.82 Å and in none at 5.40 Å. The pairs of Cu spins that O bridges at over 140° are Cu–O–Cu at 3.82 Å (170°), all opposed.", "This is the lowest state found from 11 collinear starts. The list's distances and energies, per magnetic atom, are from rougher runs with fewer k-points, on the structure relaxed from parallel spins. With the two compared states relaxed and with the full k-points, this state lies 46 meV per magnetic atom below parallel spins. The list leaves out further states, from 0.0 up. In the list, the state at 0 is a metal. The atoms that count as magnetic here are all of the Gd and 2/3 of the Cu.", "Without a U, the gap in r²SCAN of a compound with moments on an open d shell can be several times too narrow."]}}